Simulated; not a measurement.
{"formula": "SrClF", "space_group": "P4/nmm", "property": "the elastic constants, and the bulk, shear and Young's moduli, in HSE06+D3", "method": {"name": "small strains in HSE06, starting from the crystal as relaxed in HSE06+D3", "program": "dft", "run_in": "HSE06+D3", "as_run": ["The DFT code strained the relaxed crystal in HSE06+D3. Its stresses are corrected for a coarse k-mesh by runs of r²SCAN+rVV10."], "in_general": "The crystal is relaxed in HSE06, with D3 dispersion if its ground state is in HSE06+D3 or has layers, chains or molecules, and strained slightly along each independent direction, in its magnetic order. Each cell's atoms are relaxed on a coarse k-mesh, and r²SCAN's change of stress on a fine one corrects for that, except in magnetic, correlated or nearly gapless insulators. The moduli are Hill's means at 0 K. The DFT code relaxes the crystal and each strained cell's atoms, and gives the stresses. Our own scripts combine them and fit the constants."}, "notes": ["The DFT code strained the relaxed crystal in HSE06+D3. Its stresses are corrected for a coarse k-mesh by runs of r²SCAN+rVV10."], "values": {"bulk_modulus_in_HSE06+D3_in_GPa": 56, "shear_modulus_in_HSE06+D3_in_GPa": 29, "Young's_modulus_in_HSE06+D3_in_GPa": 74}, "structure": {"origin_choice": 2, "cell": {"a": 4.079, "c": 6.918}, "sites": [["Sr", "2c", 0.25, 0.25, 0.2022], ["Cl", "2c", 0.25, 0.25, 0.6428], ["F", "2a", 0.75, 0.25, 0]], "relaxed_in": "HSE06+D3", "starting_structure": "a measured one from the Crystallography Open Database"}, "notes_on_the_results": {"notes": ["Elastic constants in GPa (atoms relaxed under strains of about 1%, x along a and y in the plane of a and b): C₁₁ = 96.3, C₁₂ = 30.3, C₁₃ = 43.0, C₃₃ = 82.7, C₄₄ = 30.4, C₆₆ = 33.7.", "A polycrystal, by Hill's mean: bulk modulus 56.5 GPa, shear modulus 29.0 GPa, Young's modulus 74.3 GPa, Poisson's ratio 0.28.", "Held at the hybrid's lattice and not its own, and with its atoms relaxed, r²SCAN+rVV10 gives a bulk modulus of 61.3 GPa and a shear modulus of 30.9 GPa."]}, "run_times": {"this_calculation": ["r²SCAN+rVV10 relaxation in a fixed cell for the elastic constants, 3 runs (6 atoms, 150 k-points, 4 steps): 12 to 14 s each on 4 vCPUs (Intel Xeon), summing to 39 s.", "r²SCAN+rVV10 relaxation in a fixed cell for the elastic constants, 2 runs (6 atoms, 150 k-points, 4 steps): 5 s each on 16 vCPUs (AMD EPYC).", "HSE06+D3 relaxation in a fixed cell for the elastic constants, 4 runs (6 atoms, 32 k-points): from 5 s to 7 s (both of those: 2 steps) on 16 vCPUs (AMD EPYC), summing to 24 s.", "r²SCAN+rVV10 single point for the elastic constants, 8 runs (6 atoms): from 4 s (32 k-points) to 6 s (150 k-points) on 4 vCPUs (Intel Xeon), summing to 39 s.", "Together these used 14 vCPU-minutes."]}}